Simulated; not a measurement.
{"formula": "CsSrNpCl6", "space_group": "P-31c", "property": "relaxed structure and formation energy", "method": {"name": "r²SCAN+U (U = 1 eV on Np)", "program": "dft", "known_error": "On 18 oxides and halides of Np and Pu in our tests, each left out of the fit of its elements' energies, it missed measured formation enthalpies by 0.04 eV per atom on average, but, partly against estimated enthalpies, it put some halides 0.05 to 0.27 too low."}, "notes": ["A learned potential took the relaxation's first steps, and DFT finished it. No distortion of lower symmetry was looked for, except any that an order of spins or orbitals brings, so the crystal may be unstable against one.", "The values with spin–orbit coupling rest on a further run, with no atom moved and the spins started along c. All the others leave it out.", "The hull is built from a list of measured and predicted phases of these elements, in the same method. Most of those were relaxed by a learned potential and then loosely by DFT, which in a few left the potential's cell as it was.", "The energies of the metals with a U, and of O₂, F₂ and Cl₂, each have a shift that is fitted to measured formation enthalpies.", "In our tests on halides, partly against estimated enthalpies, the method favoured trivalent Np too much, by up to 0.25 eV per atom, which bears on the energy above the hull.", "The formation energy is relative to bcc Cs, fcc Sr (ferromagnetic in r²SCAN, unlike the real metal; the moments lower that metal by about 8 meV per Sr atom), Np's fitted energy and Cl₂'s fitted energy.", "Our list of phases has no other structure of this formula, so none was compared.", "The moments on neptunium are the spins alone, without the orbital moment, which opposes the spin and is usually as large or larger. The real moments on neptunium, and their order, may be quite different, or they may vanish.", "Neptunium has no stable isotope, so this crystal is radioactive.", "The formation energy isn't corrected for spin–orbit coupling.", "In our tests on NpO₂ and PuO₂, the gap in r²SCAN+U was 0.9 to 1.4 eV too narrow (against the measured gaps in McCleskey et al., J. Appl. Phys. 113, 013515, 2013).", "With spin–orbit coupling a gap in r²SCAN+U is usually too narrow, so it needn't be nearer the real one than the gap without.", "r²SCAN+U can choose the wrong magnetic order, or give one to a crystal that really has none."], "caution": "Some of these results are doubtful; see the notes after them.", "values": {"formation_energy_eV_per_atom": -2.509, "energy_above_hull_meV_per_atom": 54, "band_gap_eV": 2.92, "gap_is_direct": true, "least_direct_gap_eV": 2.92, "density_g_per_cm3": 3.11, "volume_Å3_per_atom": 39.79, "magnetic_order": "ferromagnetic", "kind_of_order_is_decided_in_this_method": false, "net_moment_μB_per_formula_unit": 4.0, "band_gap_with_spin_orbit_eV": 2.75, "dimensions_of_bonding": 3, "is_polar": false, "nearest_neighbours_Å": {"Np–Cl": 2.77, "Sr–Cl": 2.89, "Cs–Cl": 3.52}, "neighbours": {"Cs": "6 Cl at 3.52 Å [CsCl₆ octahedron]", "Sr": "6 Cl at 2.89 Å [SrCl₆ octahedron, angles 77 to 95°]", "Np": "6 Cl at 2.77 Å [NpCl₆ octahedron, angles 82 to 95°]", "Cl": "1 Np at 2.77 Å, 1 Sr at 2.89 Å and 1 Cs at 3.52 Å"}, "lowest_mixture_of_other_formulas": [{"formula": "Cs2NpCl5", "space_group": "Pnma", "share_of_atoms": 0.444, "formation_energy_eV_per_atom": -2.408, "structure_is_by_analogy": true}, {"formula": "SrCl2", "space_group": "Fm-3m", "share_of_atoms": 0.333, "formation_energy_eV_per_atom": -2.837, "structure_is_from": "the Materials Project"}, {"formula": "NpCl3", "space_group": "P6_3/m", "share_of_atoms": 0.222, "formation_energy_eV_per_atom": -2.461, "structure_is_from": "the Materials Project"}], "energy_above_that_mixture_meV_per_atom": 54}, "structure": {"cell": {"a": 7.544, "c": 14.532}, "sites": [["Cs", "2b", 0, 0, 0], ["Sr", "2c", "1/3", "2/3", 0.25], ["Np", "2d", "2/3", "1/3", 0.25], ["Cl", "12i", 0.0126, 0.3802, 0.6442]], "relaxed_in": "r²SCAN+U (U = 1 eV on Np)", "before_relaxation": {"source": "a calculated one from the Alexandria database", "space_group": "P-31c", "cell": {"a": 7.542, "c": 14.778}, "sites": [["Cs", "2b", 0, 0, 0], ["Sr", "2c", "1/3", "2/3", 0.25], ["Np", "2d", "2/3", "1/3", 0.25], ["Cl", "12i", 0.0165, 0.3849, 0.6449]]}}, "notes_on_the_results": {"notes": ["Through its 6 Cl, Sr shares edges with 3 Np. Through its 6 Cl, Np shares edges with 3 Sr. That count leaves out Cs.", "The magnetic order is undecided, since the lowest states are too close to rank with confidence. The spins lie 7.5 Å or more apart and hardly couple, so they would be paramagnetic at all but the lowest temperatures.", "Occupations of the f shells' natural orbitals, out of 1 for each spin, with U = 1 eV on Np: Np, majority 1.00 × 2, 0.99 × 2, 0.04, 0.02 × 2 and minority 0.04, 0.03 × 2, 0.01 × 3, 0.00. These 5f orbitals are found without spin–orbit coupling, which would mix them, so the real states are combinations of them.", "The electrons with a U may settle in several states, and this is the lowest that a search found in this cell.", "The band gap is direct, at M. Both edges of the gap belong to the majority spin. The valence bands are as high at Γ, to within 0.01 eV."]}, "run_times": {"relaxation_and_ground_state": ["The learned potential PET-OMat, first guess at the structure, which DFT may not use (18 atoms): 8 s on 4 vCPUs (Intel Xeon).", "r²SCAN+U single point, 7 runs (18 atoms, spin-polarised): from 41 s (12 k-points, light settings) to 2.7 min (18 k-points) on 4 vCPUs (Intel Xeon), summing to 8.7 min.", "r²SCAN+U single point, 4 runs (36 atoms, spin-polarised, light settings): from 14 s (9 k-points) to 73 s (16 k-points) on 16 vCPUs, summing to 2.6 min.", "r²SCAN+U search for the lowest filling of the orbitals, 2 runs (18 atoms, 4 k-points, spin-polarised, light settings): 26 to 55 s each on 4 vCPUs (Intel Xeon).", "r²SCAN+U relaxation, 3 runs (18 atoms, spin-polarised): from 75 s (75 k-points, 2 steps) to 2.0 min (18 k-points, 9 steps) on 16 vCPUs (Intel Xeon), summing to 4.9 min.", "r²SCAN+U single point with band energies, 3 runs (18 atoms, spin-polarised): from 24 s (75 k-points, bands at 30 k-points) to 67 s (75 k-points, bands at 21 k-points) on 16 vCPUs, summing to 2.2 min.", "r²SCAN+U+SOC single point with band energies, 2 runs (18 atoms, 12 k-points): 2.8 min (bands at 9 k-points) and 3.5 min (with a search for the band edges over many further k-points) on 16 vCPUs.", "Together these used 5.0 vCPU-hours."]}}